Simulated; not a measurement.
{"formula": "NbV2Se4S2", "space_group": "P3m1", "property": "magnetic ground state among collinear orders", "method": {"name": "r²SCAN+rVV10", "program": "dft", "known_error": "On metals of V to Ni other than oxides and halides in our tests, it told rightly whether a magnet has a net moment or is an antiferromagnet in 82 of 96, made strong magnets' net moments 14% too large on average, and gave moments to 13 of 22 that have no magnetic order. Its competing phases and elements may have used any of our builds. Put on one zero, their energies agreed within 0.13 meV per atom in nine of ten, but about one magnetic run in fifty ended in another state."}, "notes": ["The moments are spins alone, and a site's is that within a sphere whose radius is about 0.4 of its atom's shortest bond.", "A label such as V1 counts that element's sites, in the structure's order.", "Moments that are too large can reverse the polarisation's sign, as they do in iron.", "In our tests, without rVV10, r²SCAN made most magnetic metals' net moments too large, a few by over half. A weak moment can be several times too large, and even a large one may not be real.", "Without a U, r²SCAN+rVV10 can turn an insulating sulfide or selenide with moments into a metal, as r²SCAN did GaV₄S₈ in our tests, though most such metals had no gap in HSE06 either."], "caution": "Some of these results are doubtful; see the notes after them.", "values": {"magnetic_order": "ferrimagnetic", "kind_of_order_is_decided_in_this_method": false, "net_moment_μB_per_formula_unit": 0.82, "magnetisation_T": 0.051, "site_moments_μB": {"Nb": 0.44, "V1": -1.04, "V2": 1.04, "Se1": -0.09, "Se2": -0.1, "Se3": 0.1, "Se4": 0.09}, "spin_polarisation_at_fermi_level_percent": -70, "list_of_orders": [{"order": "the ground state's order (spins opposed in none of the Nb–V2 pairs at 6.57 Å, all of the V1–V2 pairs at 6.69 Å and all of the Nb–V1 pairs at 6.79 Å)", "energy_meV_per_magnetic_atom": -0.5}, {"order": "spins opposed in all of the Nb–V2 pairs at 6.57 Å, all of the V1–V2 pairs at 6.69 Å and all of the Nb–V1 pairs at 6.79 Å", "energy_meV_per_magnetic_atom": -0.4}, {"order": "spins opposed in none of the Nb–V2 pairs at 6.57 Å, all of the V1–V2 pairs at 6.69 Å and none of the Nb–V1 pairs at 6.79 Å", "energy_meV_per_magnetic_atom": -0.3}, {"order": "parallel spins", "energy_meV_per_magnetic_atom": 0}, {"order": "Nb opposed to V (spins opposed in all of the Nb–V2 pairs at 6.57 Å, none of the V1–V2 pairs at 6.69 Å and all of the Nb–V1 pairs at 6.79 Å)", "energy_meV_per_magnetic_atom": 0.4}]}, "structure": {"cell": {"a": 3.336, "c": 19.478}, "sites": [["Nb", "1a", 0, 0, 0], ["V", "1a", 0, 0, 0.3485], ["V", "1b", "1/3", "2/3", 0.6774], ["Se", "1a", 0, 0, 0.5962], ["Se", "1a", 0, 0, 0.7585], ["Se", "1b", "1/3", "2/3", 0.2674], ["Se", "1b", "1/3", "2/3", 0.4298], ["S", "1b", "1/3", "2/3", 0.0802], ["S", "1b", "1/3", "2/3", 0.9197]], "relaxed_in": "r²SCAN+rVV10", "starting_structure": "a calculated one from the Alexandria database"}, "ground_state": {"method": "r²SCAN+rVV10", "program": "dft", "energy_above_hull_meV_per_atom": 49}, "notes_on_the_results": {"notes": ["By their coarse meshes of k-points, the list's energies can be several meV off.", "The polarisation is averaged over about 0.1 eV, and is negative since it favours the minority spin.", "The magnetic order is undecided, since the lowest states are too close to rank with confidence. One of them has opposed spins and no net moment, and the values are for another. Spins are parallel out to 6.67 Å, and opposed in all of the V1–V2 pairs at 6.69 Å and in all of the Nb–V1 pairs at 6.79 Å.", "This is the lowest state found from 23 collinear starts. The list's distances and energies, per Nb or V atom, are from rougher runs with fewer k-points, on the structure relaxed from parallel spins. With the two compared states relaxed and with the full k-points, this state lies 0.9 meV per Nb or V atom below parallel spins. The list leaves out further states, from −0.2 up."]}}